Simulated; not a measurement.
{"formula": "Co2P3O10", "space_group": "C2/c", "property": "magnetic ground state among collinear orders", "method": {"name": "r²SCAN+U (U = 2.3 eV on Co)", "program": "dft", "known_error": "On oxides and halides with a U in our tests, it told rightly whether a magnet has a net moment or is an antiferromagnet in 158 of 184, missed measured ordered moments by 0.3 μB on average, and gave an order to 10 of 11 that really have none. Its competing phases and elements may have used any of our builds. Put on one zero, their energies agreed within 0.13 meV per atom in nine of ten, but about one magnetic run in fifty ended in another state."}, "notes": ["The moments are spins alone, and a site's is that within a sphere whose radius is about 0.4 of its atom's shortest bond.", "A label such as O2 counts that element's sites, in the structure's order.", "In our tests on oxides, the gap in r²SCAN with a U missed measured ones by 0.5 eV on average, and was about as often too wide as too narrow."], "caution": "Some of these results are doubtful; see the notes after them.", "values": {"magnetic_order": "antiferromagnetic", "kind_of_order_is_decided_in_this_method": true, "net_moment_μB_per_formula_unit": 0.0, "site_moments_μB": {"Co": [2.76, -2.76], "O2": [0.05, -0.05], "O3": [0.1, -0.1], "O4": [0.07, -0.07], "O5": [0.08, -0.08]}, "list_of_orders": [{"order": "the ground state's order (spins opposed in none of the Co–Co pairs at 3.25 Å, all at 4.75 Å and all at 6.09 Å)", "energy_meV_per_magnetic_atom": -11.1}, {"order": "spins opposed in none of the Co–Co pairs at 3.25 Å, all at 4.75 Å and 2/3 at 6.09 Å", "energy_meV_per_magnetic_atom": -10.6}, {"order": "parallel spins", "energy_meV_per_magnetic_atom": 0}, {"order": "spins opposed in none of the Co–Co pairs at 3.25 Å, none at 4.75 Å and 1/3 at 6.09 Å", "energy_meV_per_magnetic_atom": 0.2}, {"order": "spins opposed in all of the Co–Co pairs at 3.25 Å, none at 4.75 Å and 2/3 at 6.09 Å", "energy_meV_per_magnetic_atom": 19.8}]}, "structure": {"cell": {"a": 13.455, "b": 7.894, "c": 9.384, "beta": 114.44}, "sites": [["Co", "8f", 0.2634, -0.0451, 0.0111], ["P", "4e", 0, 0.5725, 0.25], ["P", "8f", 0.1856, 0.2322, 0.7511], ["O", "8f", 0.0623, 0.3035, 0.6816], ["O", "8f", 0.0786, 0.472, 0.3846], ["O", "8f", 0.1827, 0.0555, 0.8118], ["O", "8f", 0.2127, 0.2292, 0.6071], ["O", "8f", 0.242, 0.1483, 0.125]], "relaxed_in": "r²SCAN+U (U = 2.3 eV on Co)", "starting_structure": "a calculated one from the Materials Project"}, "ground_state": {"method": "r²SCAN+U", "program": "dft", "energy_above_hull_meV_per_atom": 53}, "notes_on_the_results": {"notes": ["By their coarse meshes of k-points, the list's energies can be several meV off.", "The crystal's relaxation moved far from the starting structure.", "Another structure of this formula, one from the Materials Project in space group P2_1/m, lies 26 meV per atom below the crystal.", "Spins are parallel out to 4.67 Å, and opposed in all of the Co–Co pairs at 4.75 Å and in all at 6.09 Å. The spins form alternating (001) layers, 4.3 Å apart.", "This is the lowest state found from 16 collinear starts. The list's distances and energies, per Co, are from rougher runs with fewer k-points, on the structure relaxed from parallel spins. With the full k-points, and relaxed only where that promised a gain, this state lies 10.9 meV per Co below parallel spins. Relaxing this order promised next to no gain, so its structure is the one to which the parallel start relaxed. The list leaves out further states, from +13.4 up.", "The electrons with a U may settle in several states, and this is the lowest that a search found in this cell."]}}